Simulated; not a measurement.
{"formula": "ZnS", "space_group": "P6_3mc", "property": "point defect", "of": {"defect": "S vacancy", "site": ["S", "2b", "1/3", "2/3", 0.4688]}, "method": {"name": "HSE06 supercell at one k-point, with the atoms held where r²SCAN left them after a search in PBEsol, and corrected for its size", "program": "VASP 6.6.1, with our DFT code for the band gap and the permittivities, and pydefect 0.10.1 for the correction", "known_error": "Seven anion vacancies' levels were 0.5 eV from measured ones on average."}, "notes": ["The remaining notes are on the crystal's structure and ground state.", "The gap in r²SCAN is typically 20 to 30% too narrow, by our tests."], "caution": "Some of these results are doubtful; see the notes after them.", "values": {"host_band_gap_eV": 3.39, "stable_charges": [2, 0, -1, -2], "transition_levels": [{"charges": "+2/0", "above_valence_band_eV": 1.58, "below_conduction_band_eV": 1.8}, {"charges": "0/-1", "above_valence_band_eV": 3.08, "below_conduction_band_eV": 0.31}, {"charges": "-1/-2", "above_valence_band_eV": 3.08, "below_conduction_band_eV": 0.3}]}, "structure": {"cell": {"a": 3.81, "c": 24.913}, "sites": [["Zn", "2a", 0, 0, 0], ["Zn", "2b", "1/3", "2/3", 0.1249], ["Zn", "2b", "1/3", "2/3", 0.3751], ["Zn", "2b", "1/3", "2/3", 0.75], ["S", "2a", 0, 0, 0.0937], ["S", "2b", "1/3", "2/3", 0.2186], ["S", "2b", "1/3", "2/3", 0.4688], ["S", "2b", "1/3", "2/3", 0.8438]], "relaxed_in": "r²SCAN", "starting_structure": "a measured one from the Crystallography Open Database"}, "ground_state": {"method": "r²SCAN", "program": "our DFT code", "energy_above_hull_meV_per_atom": 0, "magnetic_order": "none"}, "notes_on_the_results": {"notes": ["Charges from +2 to −2 were calculated, in a supercell of 112 atoms whose images lie 10.1 Å apart. There, at one mean-value k-point, away from Γ, VASP relaxed 15 defect structures with PBEsol, and then, with r²SCAN, the best at each charge that the defect held. A relaxation stops, often at its first step in the second functional, once it is predicted to gain under 4 meV more in the first or 8 meV in the second, and that gain is counted. One that runs out of steps may have up to 50 meV left. The size correction (after Kumagai and Oba) uses a static permittivity of 8.5 to 8.6 by axis. Of three sites it is on the one that is lowest at a charge of +2, by 0.04 and 0.10 eV in PBEsol. Its other charges were started only there, and on another site its levels may differ. Of the four sites that S has, only three were calculated.", "VASP then ran HSE06 on five of the defect's structures and on the perfect cell, with the atoms held. Those are the states that were stable in r²SCAN or might become so, and the hybrid hasn't tested any other charge. The valence-band top is the perfect cell's highest level, moved by r²SCAN's step from its k-point to the true top, and the gap of 3.4 eV is HSE06's by our DFT code.", "As the Fermi level rises through the gap, the defect's charge goes from +2 to 0, then −1, then −2. (+2/0) lies 1.58 eV above the valence-band top and 1.80 eV below the conduction-band bottom. It takes more than one electron at once (negative U), and there the charge +1 lies 0.41 eV higher. (0/−1) lies 3.08 eV above the valence-band top and 0.31 eV below the conduction-band bottom. (−1/−2) lies 3.08 eV above the valence-band top and 0.30 eV below the conduction-band bottom.", "Counting from the valence-band top, the study from r²SCAN's energies, in the same gap, has (+2/0) at 1.61 eV; (0/−2) at 2.93 eV.", "At a charge of +2, its 4 nearest Zn (at first 2.33 Å away) move about 0.6 Å outwards. At a charge of 0, its 4 nearest Zn (at first 2.33 Å away) move by up to 0.5 Å outwards and 0.5 Å inwards. At a charge of −1, with one unpaired electron and 62% of the atoms' spin on four Zn, its 4 nearest Zn (at first 2.33 Å away) move about 0.45 Å inwards. At a charge of −2, its 4 nearest Zn (at first 2.33 Å away) move about 0.45 Å inwards.", "The charge −1 is stable by only 0.01 eV, which is within this method's error, so it may not be stable at all. HSE06 often makes so wide a gap too narrow, by a few tenths of an eV or, in the widest, by over 2 eV, so levels may lie further from one edge or both than is given, and one just inside the true gap may be missed.", "Another form of this crystal is 1 meV per atom lower, so this one may be unstable to a distortion that this supercell can't hold."]}, "run_times": {"this_property": ["Our DFT code, r²SCAN single point (16 atoms, 36 k-points): 8 s on 4 vCPUs (Intel Xeon 6975P-C).", "Our DFT code, HSE06 single point (16 atoms, 36 k-points): 28 s on 16 vCPUs (AMD EPYC).", "Our DFT code, r²SCAN single point with band energies (16 atoms, 128 k-points, bands at 4 k-points): 19 s on 4 vCPUs (Intel Xeon 6975P-C).", "Our DFT code, r²SCAN DFPT Γ-point phonons, permittivity and Born charges with their ground state (16 atoms, 98 k-points, further k-points of its own for the field's response): 97 s on 16 vCPUs (AMD EPYC).", "pydefect, finite-size charge corrections, 20 runs: 2 to 3 s each on 4 vCPUs, summing to 45 s.", "Its runs, timed or not, include those on the perfect crystal, and the semilocal search for the defect's structures."]}}